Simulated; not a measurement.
{"formula": "CuGa2AsSe2", "space_group": "I-4m2", "property": "point defect", "of": {"defect": "Cu on Ga's site"}, "method": {"name": "HSE06 supercell at one k-point, with the atoms held where r²SCAN left them after a search in PBEsol, and corrected for its size", "program": "VASP 6.6.1, with our DFT code for the band gap and the permittivities, our DFT code for the step to the valence-band top, and pydefect 0.10.1 for the correction", "known_error": "This sort of defect wasn't checked systematically, but donors' levels deeper than 0.1 eV were 0.3 eV from measured ones on average, and anion vacancies' 0.5 eV. Any check of this hybrid's levels against measurement, here or in the notes, used r²SCAN's step from the supercell's highest filled level to the valence-band top. None was repeated with the hybrid's own step, which is used here. That step is calculated in our DFT code, and is taken to be the same in VASP."}, "notes": ["Charges from 0 to −4 were calculated, in a supercell of 54 atoms whose images lie 11.9 Å apart. There, at one mean-value k-point, away from Γ, VASP relaxed 14 defect structures with PBEsol, and then, with r²SCAN, the best at each charge that the defect held. A relaxation stops, often at its first step in the second functional, once it is predicted to gain under 4 meV more in the first or 8 meV in the second, and that gain is counted. One that runs out of steps may have up to 50 meV left. The size correction (after Kumagai and Oba) uses a static permittivity of 11.2 to 12.2 by axis, from our DFT code's perturbation theory with r²SCAN. That functional gives this crystal a direct gap of only 0.19 eV, so the permittivity is a rough one, from a coarse k-mesh that avoids the points of high symmetry.", "Only the nearest neighbours are listed, so longer bonds may be left out.", "The remaining notes are on the crystal's structure and ground state.", "r²SCAN puts Cu's and Ag's filled d levels too high, so such a compound's gap is typically 0.6 to 1.1 eV too narrow, and can close."], "caution": "Some of these results are doubtful; see the notes after them.", "structure": {"cell": {"a": 3.963, "c": 16.921}, "sites": [["Cu", "2a", 0, 0, 0], ["Ga", "4e", 0, 0, 0.3337], ["As", "2c", 0, 0.5, 0.25], ["Se", "4f", 0, 0.5, 0.5803]], "relaxed_in": "r²SCAN", "starting_structure": "a calculated one, made by putting other elements into a structure from the Materials Project or the Crystallography Open Database and relaxing it with the learned potential PET-OMat"}, "values": {"host_band_gap_eV": 0.89, "stable_charges": [0, -1, -2], "further_charges_may_be_stable": true, "transition_levels": [{"charges": "0/-1", "above_valence_band_eV": null, "below_conduction_band_eV": null}, {"charges": "-1/-2", "above_valence_band_eV": null, "below_conduction_band_eV": null}]}, "ground_state": {"method": "r²SCAN", "program": "our DFT code", "energy_above_hull_meV_per_atom": 12, "magnetic_order": "none"}, "notes_on_the_results": {"notes": ["VASP then ran HSE06 on three of the defect's structures and on the perfect cell, with the atoms held. Those are the states that were stable in r²SCAN or might become so, and the hybrid hasn't tested any other charge. The valence-band top is the perfect cell's highest level, moved by HSE06's own step from its k-point to the true top, and the gap of 0.9 eV is HSE06's by our DFT code. The step from the perfect cell's highest filled level to the valence-band top is 0.19 eV, by two HSE06 runs in our DFT code on r²SCAN's structures: the perfect supercell at its one k-point, and the crystal's own cell on a k-mesh. Having only one k-point shifts that level, usually downwards through the exact exchange, and counting the step from it cancels that error.", "A carrier is widely spread in the hybrid. In so small a cell its exchange with itself and the size correction then make its level too deep, so that isn't settled. In our tests such acceptors came out 0.15 to 0.35 eV deeper than measured.", "As the Fermi level rises through the gap, the defect's charge goes from 0 to −1, then −2. (0/−1) isn't settled, and came out 0.15 eV above the valence-band top and 0.73 eV below the conduction-band bottom. (−1/−2) isn't settled, and came out 0.65 eV above the valence-band top and 0.24 eV below the conduction-band bottom. No positive state was found to be stable in the gap.", "Counting from the valence-band top, the study from r²SCAN's energies, in the same gap, has (0/−1) at 0.06 eV; (−1/−2) at 0.45 eV.", "At a charge of −2, it has 2 As at 2.35 Å and 2 Se at 2.41 Å, where Ga had 2 As at 2.44 Å and 2 Se at 2.46 Å. At a charge of −1, with one unpaired electron and 50% of the atoms' spin on two Cu, one As and one Se, it has 2 As at 2.36 Å and 2 Se at 2.40 Å, where Ga had 2 As at 2.44 Å and 2 Se at 2.46 Å. At a charge of 0, it has 2 As at 2.36 Å and 2 Se at 2.38 to 2.41 Å, where Ga had 2 As at 2.44 Å and 2 Se at 2.46 Å.", "At a charge of 0 a carrier has a wide orbital, which in so small a cell gains up to 0.11 eV too much by exchange with itself, so it may be bound that much less.", "Where Cu has a partly filled d or f shell, its levels are less sure, since its structures and spins are r²SCAN's, and a hybrid too can misplace such a shell. No run was made at a positive charge, since the search stops where PBEsol shows no level of the defect's own for more holes, so such a state isn't ruled out. That near the conduction-band bottom, and at so high a charge, (−1/−2) may not lie in the gap at all, given the error of the correction for the cell's size."]}, "run_times": {"this_property": ["Our DFT code, r²SCAN single point (6 atoms, 64 k-points): 6 s on 4 vCPUs (AMD EPYC).", "Our DFT code, HSE06 single point with band energies, 2 runs (6 atoms, 147 k-points): 45 s (bands at 1 k-point) and 72 s (bands at 3 k-points) on 16 vCPUs (AMD EPYC).", "Our DFT code, HSE06 single point (6 atoms, 147 k-points): 40 s on 16 vCPUs (AMD EPYC).", "Our DFT code, r²SCAN single point with band energies (6 atoms, 144 k-points, bands at 4 k-points): 8 s on 4 vCPUs (AMD EPYC).", "Our DFT code, r²SCAN DFPT permittivity and Born charges with their ground state (6 atoms, 64 k-points): 4.4 min on 4 vCPUs (AMD EPYC).", "Our DFT code, r²SCAN DFPT Γ-point phonons with their ground state (6 atoms, 64 k-points): 14 min on 4 vCPUs (AMD EPYC).", "pydefect, finite-size charge corrections, 17 runs: 2 to 3 s each on 4 vCPUs, summing to 39 s.", "Our DFT code, HSE06 single point of the perfect supercell for the step to the valence-band top (54 atoms, 1 k-point): 14 s on 16 vCPUs (Intel Xeon).", "Our DFT code, HSE06 single point with band edges for the step to the valence-band top (6 atoms, 147 k-points): 9 s on 16 vCPUs (Intel Xeon).", "Its runs, timed or not, include those on the perfect crystal, and the semilocal search for the defect's structures."]}}